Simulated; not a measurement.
{"formula": "Sc5RhIn4", "space_group": "P4/mmm", "property": "Bader charges", "method": {"name": "r²SCAN, with Bader's analysis of the density", "program": "our DFT code", "known_error": "In our tests on over 100 crystals, our DFT code's and VASP's mean charges of an element differed by 0.01 e in the median, and by about 0.3 e at most, in perchlorates, where our DFT code's match a calculation with all the electrons."}, "notes": ["Sites are numbered by element in the order of the structure's list, and are given only where an element's atoms differ by 0.05 e or more.", "A Bader charge is not an oxidation state: in a salt it's usually smaller, and in an alloy it also counts how the atoms share the space.", "Our own script averages the atoms' charges, and gives any maximum of the density on a bond between two like atoms of a non-metal or metalloid to those atoms.", "Electrons between the atoms, as in an electride, count as an atom's unless the density has a maximum there.", "The remaining notes are on the crystal's structure and ground state.", "r²SCAN can give a metal moments that are too large, or that the real one lacks, and can choose the wrong order."], "caution": "The crystal's structure or ground state is in some doubt; see the notes after the results.", "structure": {"cell": {"a": 3.189, "c": 20.842}, "sites": [["Sc", "1a", 0, 0, 0], ["Sc", "2g", 0, 0, 0.21], ["Sc", "2g", 0, 0, 0.422], ["Rh", "1d", 0.5, 0.5, 0.5], ["In", "2h", 0.5, 0.5, 0.1049], ["In", "2h", 0.5, 0.5, 0.314]], "relaxed_in": "r²SCAN", "starting_structure": "a calculated one from the Alexandria database"}, "values": {"mean_charges_e": {"Sc": 1.34, "Rh": -1.85, "In": -1.22}, "charges_of_unlike_sites_e": {"Sc1": 1.25, "Sc2": 1.25, "Sc3": 1.48, "In1": -1.25, "In2": -1.19}, "mean_basin_volumes_Å3": {"Sc": 13.0, "Rh": 25.2, "In": 30.4}}, "ground_state": {"method": "r²SCAN", "program": "our DFT code", "energy_above_hull_meV_per_atom": 13, "magnetic_order": "ferrimagnetic", "kind_of_order_is_decided_in_this_method": false}, "notes_on_the_results": {"notes": ["The remaining notes are on the crystal's structure and ground state.", "The magnetic order is undecided, since the lowest states are too close to rank with confidence."]}, "run_times": {"this_property": ["Our DFT code, r²SCAN single point with Bader charges (10 atoms, 484 k-points, spin-polarised): 28 s on 16 vCPUs (AMD EPYC)."]}}